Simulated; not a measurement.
{"formula": "Nb4Mo3Ru", "space_group": "Pmmm", "property": "phonon-limited electrical resistivity", "method": {"name": "Harmonic phonons and their coupling to the electrons by linear response in r²SCAN, without spin–orbit coupling, and then the Boltzmann equation, whose result our own script scales to the converged plasma energy", "program": "dft", "known_error": "In our tests it gave 0.35 to 1.6 times the measured resistivities of 37 compounds, and typically 0.85 times."}, "notes": ["Its metals are perfectly ordered here, and a real alloy of them may not be. The resistivity is the ordered model's. Scattering by disorder is left out, and can far outweigh the phonons', so the disordered alloy's may be many times higher.", "The mesh of phonons stands for a supercell 11 Å wide. The electrons' smearing of 0.4 eV, with which the phonons were calculated, can hide a weak charge-density wave. For the sums over the Fermi surface, the phonons and their coupling were interpolated onto a much denser mesh.", "The resistivity that is given without an axis is the inverse of the conductivity's mean over directions, the mean free path is a mean too, and the plasma energy a root mean square.", "The mean free path isn't scaled to the converged plasma energy, and its convergence with the mesh for the Fermi surface wasn't checked. With an eighth of the points on the mesh for the Fermi surface, the resistivity comes out within 1%, and the wire's differs by under 1%. The full mesh's density of states is within 3% of the converged one. The phonons' own mesh wasn't refined. At q = (0, 0, 0.5), q = (0, 0.5, 0.5), q = (0.5, 0, 0.5) and q = (0.5, 0.5, 0.5) in the reciprocal axes of the cell that is given, where a distortion would double the primitive cell, the phonons are merely interpolated, so an instability there could be missed.", "In our tests on 20 superconductors, λ in r²SCAN was typically 1.5 times the value inferred from experiment."], "structure": {"cell": {"a": 3.199, "b": 4.533, "c": 9.083}, "sites": [["Nb", "1a", 0, 0, 0], ["Nb", "1c", 0, 0, 0.5], ["Nb", "2r", 0, 0.5, 0.2515], ["Mo", "1f", 0.5, 0.5, 0], ["Mo", "2s", 0.5, 0, 0.2542], ["Ru", "1h", 0.5, 0.5, 0.5]], "relaxed_in": "r²SCAN", "starting_structure": "a calculated one from the Alexandria database"}, "values": {"resistivity_300K_microohm_cm": 8.7, "resistivity_by_axis_300K_microohm_cm": {"a": 8.0, "b": 7.9, "c": 11}, "resistivity_rise_300K_percent_per_K": 0.38, "resistivity_77K_microohm_cm": 1.0, "resistivity_of_8nm_wire_along_best_of_three_axes_300K_microohm_cm": 19, "current_weighted_mean_free_path_300K_nm": 13, "drude_lifetime_300K_fs": 16, "electronic_thermal_conductivity_by_wiedemann_franz_300K_W_per_m_K": 84, "plasma_energy_eV": 6.0, "plasma_energy_by_axis_eV": {"a": 6.2, "b": 6.2, "c": 5.5}, "root_mean_square_fermi_speed_1e6_m_per_s": 0.66, "states_of_both_spins_at_fermi_level_per_eV_per_atom": 0.52, "electron_phonon_coupling_lambda": 0.3, "transport_electron_phonon_coupling": 0.27, "phonon_energy_below_which_half_of_the_transport_coupling_lies_meV": 24, "phonon_energy_below_which_half_of_the_resistivity_at_77K_lies_meV": 21}, "ground_state": {"method": "r²SCAN", "program": "dft", "energy_above_hull_meV_per_atom": 3, "magnetic_order": "none"}, "notes_on_the_results": {"notes": ["In μΩ cm, the resistivity is 1207 times the transport coupling, λ_tr, over the square of the plasma energy in eV, times 0.93 for how fully 300 K excites the phonons, and times 1.01 for the rest: the current favours the states that scatter least, and the bands change within kT of the Fermi level. The rise with temperature and the value at 77 K are by Ziman's formula, which at 77 K lay 10 to 80% above the full Boltzmann equation in our tests.", "The wire is a square one along b, the best of three directions at right angles, whose walls scatter every electron diffusely. Wires in other directions may differ: in our two tests on cubic metals, they gave up to 7% more in NiAl, and about twice as much in ReO₃."]}, "run_times": {"this_property": ["r²SCAN single point, 2 runs (8 atoms): 8 s (64 k-points) and 25 s (640 k-points) on 4 vCPUs (Intel Xeon).", "r²SCAN relaxation (8 atoms, 288 k-points, 5 steps): 8 s on 16 vCPUs (Intel Xeon).", "r²SCAN DFPT electron–phonon coupling with its ground state, Boltzmann resistivity and Eliashberg equations (8 atoms, 216 k-points, 8-point q-mesh, 4,096-point fine k- and q-mesh): 28 min on 60 vCPUs (Intel Xeon).", "Together these used 28 vCPU-hours."]}}